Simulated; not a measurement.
{"formula": "InGa3O6", "space_group": "P-1", "property": "effective masses", "method": {"name": "r²SCAN without spin–orbit coupling or phonons, as the bare bands' conductivity masses, averaged over each edge's carriers at 300 K", "program": "The DFT code and BoltzTraP2 26.3.1", "known_error": "We have no test on bands as narrow as its holes', whose masses depend strongly on the functional, and whose real carriers often hop as small polarons, while in our tests the electrons' masses of 12 semiconductors were 8% off HSE06's."}, "notes": ["A carrier's mass is the harmonic mean over directions.", "The distance to the next band is the least at one k-point, among the states within 0.1 eV of the edge.", "Coordinates of k are in the reciprocal axes of the conventional cell.", "The remaining notes are on the crystal's structure and ground state.", "The gap in r²SCAN is typically 20 to 30% too narrow, by our tests."], "values": {"electron_mass_mₑ": 0.25, "electron_masses_by_direction_mₑ": {"at 4° from the normal to the ab plane": 0.25, "at 9° from a": 0.25, "at 15° from the normal to the ac plane": 0.26}, "electron_density_of_states_mass_mₑ": 0.25, "effective_density_of_conduction_states_at_300_K_per_cm3": 3.1e+18, "conduction_bottom_at": "Γ", "distance_to_the_next_conduction_band_eV": 3.57, "hole_mass_mₑ": 5.1, "hole_masses_by_direction_mₑ": {"at 17° from the normal to the ab plane": 2.4, "at 13° from the normal to the ac plane": 10, "at 13° from a": 16}, "hole_density_of_states_mass_mₑ": 15, "effective_density_of_valence_states_at_300_K_per_cm3": 1.4e+21, "valence_top_at": "near k = (0.33, 0.1, 0.17)", "distance_to_the_next_valence_band_eV": 0.01}, "structure": {"cell": {"a": 6.289, "b": 6.498, "c": 6.677, "alpha": 72, "beta": 61.95, "gamma": 75.79}, "sites": [["In", "2i", 0.0768, 0.3118, 0.195], ["Ga", "2i", 0.1081, 0.1729, 0.7089], ["Ga", "2i", 0.4052, 0.8117, 0.2941], ["Ga", "2i", 0.4222, 0.6883, 0.8169], ["O", "2i", 0.0628, 0.6664, 0.0614], ["O", "2i", 0.1295, 0.9665, 0.2635], ["O", "2i", 0.2392, 0.3233, 0.4042], ["O", "2i", 0.3013, 0.6778, 0.6035], ["O", "2i", 0.3683, 0.0101, 0.7688], ["O", "2i", 0.4555, 0.3527, 0.9321]], "relaxed_in": "r²SCAN", "starting_structure": "an ordered model of a disordered alloy, made by putting other elements into a structure from the Materials Project or the Crystallography Open Database and relaxing it with the learned potential PET-OMat"}, "ground_state": {"method": "r²SCAN", "program": "dft", "energy_above_hull_meV_per_atom": 12, "magnetic_order": "none"}, "run_times": {"this_property": ["r²SCAN single point with band energies, 5 runs (20 atoms, 48 k-points): from 12 s (bands at 122 k-points) to 23 s (bands at 307 k-points) on 16 vCPUs (AMD EPYC), summing to 84 s.", "r²SCAN single point with band energies (20 atoms, 48 k-points, bands at 1 k-point): 11 s on 4 vCPUs (AMD EPYC).", "BoltzTraP2, band interpolation and Boltzmann transport (20 atoms, 7 bands, 661 irreducible k-points): 11 s on 4 vCPUs (Intel Xeon).", "Together these used 24 vCPU-minutes."]}}